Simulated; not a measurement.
{"formula": "C26H24N2O4", "space_group": "P-1", "property": "band gap", "method": {"name": "HSE06, without phonons or spin–orbit coupling, but for the values that name the coupling", "program": "dft", "known_error": "In our tests on crystals of molecules or rare-gas atoms, HSE06's gap was 2 to 4.6 eV narrower than our G₀W₀'s and 3.8 narrower than one measured band gap, though 0.3 above one edge of absorption."}, "notes": ["Coordinates of k are in the reciprocal axes of the conventional cell."], "structure": {"cell": {"a": 6.322, "b": 6.774, "c": 12.26, "alpha": 77.47, "beta": 81.33, "gamma": 80.06}, "sites": [["C", "2i", 0.0335, 0.0805, 0.3364], ["C", "2i", 0.0385, 0.2373, 0.3919], ["C", "2i", 0.1517, 0.6713, 0.5545], ["C", "2i", 0.1634, 0.9837, 0.667], ["C", "2i", 0.1708, 0.146, 0.7304], ["C", "2i", 0.1952, 0.5742, 0.8802], ["C", "2i", 0.1963, 0.7315, 0.9354], ["C", "2i", 0.347, 0.7375, 0.556], ["C", "2i", 0.3529, 0.8926, 0.6126], ["C", "2i", 0.3897, 0.972, 0.998], ["C", "2i", 0.3907, 0.8013, 0.9377], ["C", "2i", 0.4234, 0.2945, 0.117], ["C", "2i", 0.4373, 0.4532, 0.1693], ["H", "2i", 0.0482, 0.5153, 0.8758], ["H", "2i", 0.0477, 0.7999, 0.9777], ["H", "2i", 0.1476, 0.5496, 0.5106], ["H", "2i", 0.1804, 0.0055, 0.2958], ["H", "2i", 0.1911, 0.288, 0.3942], ["H", "2i", 0.2671, 0.2482, 0.119], ["H", "2i", 0.2868, 0.106, 0.9563], ["H", "2i", 0.2939, 0.534, 0.2099], ["H", "2i", 0.3069, 0.9294, 0.0832], ["H", "2i", 0.3606, 0.3192, 0.7651], ["H", "2i", 0.4939, 0.6703, 0.5116], ["H", "2i", 0.5037, 0.9455, 0.615], ["O", "2i", 0.013, 0.2157, 0.7894], ["O", "2i", 0.3624, 0.2044, 0.7183], ["N", "2i", 0.3754, 0.4823, 0.8291]], "relaxed_in": "r²SCAN+rVV10", "starting_structure": "a measured one from the Crystallography Open Database"}, "values": {"band_gap_eV": 4.63, "gap_type": "indirect", "valence_top_at": "zone-boundary point k = (0.5, 0, 0.5)", "conduction_bottom_at": "Γ", "least_direct_gap_eV": 4.67, "least_direct_gap_at": "Γ", "band_gap_with_spin_orbit_eV": 4.63}, "ground_state": {"method": "r²SCAN+rVV10", "program": "dft", "energy_above_hull_meV_per_atom": 166, "band_gap_eV": 3.84, "magnetic_order": "none"}, "notes_on_the_results": {"notes": ["Spin–orbit coupling doesn't change the gap in r²SCAN on this structure, and so is taken not to change HSE06's.", "The remaining notes are on the crystal's structure and ground state.", "Its volume ends 5% smaller than in the measured structure from which it began. The calculation leaves out thermal and zero-point expansion."]}, "run_times": {"this_property": ["HSE06 single point with band energies (56 atoms, 18 k-points, bands at 7 k-points): 38 s on 32 vCPUs (Intel Xeon).", "r²SCAN single point, 2 runs (56 atoms): 4 s (24 k-points) and 29 s (96 k-points) on 16 vCPUs.", "r²SCAN single point with band energies, 2 runs (56 atoms, 24 k-points): 8 s (bands at 37 k-points) and 13 s (bands at 110 k-points) on 16 vCPUs (AMD EPYC).", "r²SCAN+SOC single point with band energies (56 atoms, 24 k-points, with a search for the band edges over many further k-points): 13 s on 16 vCPUs (AMD EPYC).", "Together these used 38 vCPU-minutes.", "Of these, the runs added for a study of the band edges with spin–orbit coupling (methods run: r²SCAN, r²SCAN+SOC) used 18 vCPU-minutes.", "A calculation may also rest on runs that weren't added for it."]}}